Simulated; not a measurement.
{"formula": "Mg2IrZn3", "space_group": "R-3m", "property": "orbital make-up of the electronic states", "method": {"name": "r²SCAN, with Löwdin's projections of the states", "program": "our DFT code", "known_error": "In our tests on 61 crystals, our DFT code and VASP agreed within 0.05 eV on a centre and 1 point on a share nine times in ten, but another choice of orbitals often changes a share by 10 to 60% of itself, and typically moves a centre by 0.1 eV, or by 0.3 for an early metal's d and 0.7 for a metal's p."}, "notes": ["Our DFT code projects the states on free atoms' orbitals, made orthogonal by Löwdin's method, and our own script averages over energy, so counts and shares are approximate.", "A shell's centre is the mean energy of the middle 80% of its filled states, over all its element's atoms, and its marks are the means around their 10% and 90% points. Its count includes its share of the bonds, so a formally empty shell has one too.", "In our tests against measurement (in arXiv:1505.05245 and arXiv:2007.11150), r²SCAN put the d states of Zn and Cd 1.6 to 3.2 eV too high.", "Energies are from the Fermi level, and states are counted down to −12 eV, or −17 for Zn 3d. A shell may have gaps between its marks, so its centre is a mean and needn't be a level. Weight in a distant band can pull a mark far out, and the centre too.", "Densities of states are of both spins, and are converged to about 5%, except beside narrow peaks and in dips. Those at the Fermi level are averaged over about 0.1 eV, so beside a steep edge they take in its tail.", "These states are calculated without spin–orbit coupling, which would split Ir 5d."], "caution": "Some of these results are doubtful; see the notes after them.", "values": {"filled_shells": {"Ir 5d": {"electrons_per_atom": 8.6, "centre_eV": -2.7, "lower_mark_eV": -4.9, "upper_mark_eV": -1.5}, "Zn 3d": {"electrons_per_atom": 10.0, "centre_eV": -7.68, "lower_mark_eV": -8.3, "upper_mark_eV": -7.2}}, "states_at_the_fermi_level_per_eV_per_atom": 0.34, "mean_states_per_eV_per_atom_in_ranges_from_the_fermi_level": {"−1.5 to 0 eV": 0.32, "−0.3 to 0 eV": 0.34, "0 to 0.3 eV": 0.29, "0 to 1.5 eV": 0.25}, "shares_at_the_fermi_level_percent": {"Ir 5d": 28, "Zn 3d": 2, "the rest": 70}, "states_at_the_fermi_level_per_eV_per_atom_of_its_element": {"Ir 5d": 0.58, "Zn 3d": 0.013}}, "structure": {"cell": {"a": 5.054, "c": 12.712}, "sites": [["Mg", "6c", 0, 0, 0.3669], ["Ir", "3a", 0, 0, 0], ["Zn", "9d", 0.5, 0, 0.5]], "relaxed_in": "r²SCAN", "starting_structure": "a calculated one from the Alexandria database"}, "ground_state": {"method": "r²SCAN", "program": "our DFT code", "energy_above_hull_meV_per_atom": 0, "magnetic_order": "none"}, "notes_on_the_results": {"notes": ["Within 1.5 eV of the Fermi level the density of states, per eV and atom and averaged over about 0.1 eV, is highest (0.36) at −0.10 eV. Within 1.5 eV of the Fermi level it is lowest (0.21) at +1.30 eV.", "The rest of the states lies in shells that aren't named, such as most elements' outer s, or in no orbital, as between the atoms. At the Fermi level it is so large that the named shells are a poor description. Most metals' empty p shells aren't projected on, so their neighbours' counts and shares take in part of that weight."]}, "run_times": {"this_property": ["Our DFT code, r²SCAN single point with density of states (6 atoms, 9×9×9 k-mesh, 16×16×16 k-mesh for the density of states): 11 s on 16 vCPUs (AMD EPYC)."]}}